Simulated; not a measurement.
{"formula": "Eu2BrClF2", "space_group": "P4mm", "property": "refractive index and optical absorption", "method": {"name": "r²SCAN by independent particles, moved to HSE06's gap, without excitons, local fields, phonons or spin–orbit coupling", "program": "dft", "known_error": "We have no test on magnets, and in our tests on 54 other crystals with direct gaps over 1.2 eV, it missed the refractive index measured below the gap by 3% on average."}, "notes": ["The onsets share the error of HSE06's gap. In our tests on three rock-salt chalcogenides of divalent europium, HSE06's gap was 1 to 1.5 eV narrower than the measured one, and we have no test on its other compounds.", "The remaining notes are on the crystal's structure and ground state.", "r²SCAN can make the volume of a compound of divalent Eu 5% too small.", "r²SCAN puts europium's filled 4f states too high, so the real gap may be much wider than r²SCAN's.", "r²SCAN can choose the wrong magnetic order, or give one to a crystal that really has none."], "caution": "Some of these results are doubtful; see the notes after them.", "structure": {"cell": {"a": 4.127, "c": 7.238}, "sites": [["Eu", "1a", 0, 0, 0], ["Eu", "1b", 0.5, 0.5, 0.3911], ["Br", "1a", 0, 0, 0.5595], ["Cl", "1b", 0.5, 0.5, 0.857], ["F", "2c", 0.5, 0, 0.1982]], "relaxed_in": "r²SCAN", "starting_structure": "a calculated one, made by putting other elements into a structure from the Materials Project or the Crystallography Open Database and relaxing it with the learned potential PET-OMat"}, "values": {"refractive_index_at_long_wavelengths": 1.81, "electronic_permittivity": 3.27, "refractive_index_at_589_nm": 1.85, "refractive_index_at_589_nm_by_polarisation": {"across c": 1.86, "along c": 1.81}, "birefringence_at_long_wavelengths": 0.042, "birefringence_at_589_nm": 0.051, "abbe_number": 26, "onset_of_direct_absorption_at_1_per_μm_eV": 3.36, "onset_above_band_gap_eV": 0.16, "onset_of_direct_absorption_at_10_per_μm_eV": 4.41, "direct_absorption_at_589_nm_per_μm": 0, "efficiency_of_an_ideal_solar_cell_0.5_μm_thick_by_direct_absorption_percent": 1.8}, "ground_state": {"method": "r²SCAN", "program": "dft", "energy_above_hull_meV_per_atom": 6, "magnetic_order": "ferromagnetic", "kind_of_order_is_decided_in_this_method": false}, "notes_on_the_results": {"notes": ["Every transition is moved up by 2.03 eV, which makes the least direct gap 3.23 eV, as in HSE06. The band gap in HSE06 is 3.20 eV, and without phonons nothing is absorbed between the two.", "The transition across r²SCAN's least direct gap, at Γ, is weak: its Kane energy 2|p|²/m is 0.02 eV, as a mean over polarisations (0.03 across c and 0.00 along c). That is summed over the 2 transitions within about 0.03 eV of the lowest. No transition at that point up to 3.0 eV higher has a mean Kane energy of 1 eV.", "Some polarisation reaches 1 per μm at 3.33 eV, and at 4.24 eV all of them do, a spread of 0.91 eV. By axis, it is first reached at 3.33 eV across c and 4.24 eV along c.", "Up to 10 eV, the mean ε₂, smoothed by 0.1 eV, has a peak of 1.9 at 4.7 eV.", "The shift exceeds the gap that it corrects, so the strength of the absorption near the edge is uncertain. Where that absorption is strong, the index is uncertain too, even at long wavelengths. In a magnet one shift for all transitions is crude, and those within an ion's own shell, which colour many such crystals, are missing. r²SCAN misplaces the f levels of Eu, so the transitions from or to them are unreliable.", "The remaining notes are on the crystal's structure and ground state.", "The magnetic order is undecided, since the lowest states are too close to rank with confidence.", "The gap depends on the order: in r²SCAN and on the same k-points, another state, with opposed spins and no net moment, has a gap that is 0.15 eV wider."]}, "run_times": {"this_property": ["HSE06 single point with band energies (6 atoms, 75 k-points, bands at 5 k-points, spin-polarised): 23 s on 16 vCPUs (Intel Xeon).", "r²SCAN single point with independent-particle optics (6 atoms, 392 k-points, 196-point k-mesh for the optics, 87 bands, k·p interpolation between the k-points, spin-polarised): 98 s on 4 vCPUs (Intel Xeon).", "r²SCAN single point with independent-particle optics (6 atoms, 392 k-points, 1 k-point for the optics, 34 empty bands, spin-polarised): 1.7 min on 4 vCPUs (Intel Xeon).", "Together these used 20 vCPU-minutes."]}}